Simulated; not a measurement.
{"formula": "Pd8PtSb2", "space_group": "Immm", "property": "orbital make-up of the electronic states", "method": {"name": "r²SCAN, with Löwdin's projections of the states", "program": "our DFT code", "known_error": "In our tests on 61 crystals, our DFT code and VASP agreed within 0.05 eV on a centre and 1 point on a share nine times in ten, but another choice of orbitals often changes a share by 10 to 60% of itself, and typically moves a centre by 0.1 eV, or by 0.3 for an early metal's d and 0.7 for a metal's p."}, "notes": ["Our DFT code projects the states on free atoms' orbitals, made orthogonal by Löwdin's method, and our own script averages over energy, so counts and shares are approximate.", "A shell's centre is the mean energy of the middle 80% of its filled states, over all its element's atoms, and its marks are the means around their 10% and 90% points. Its count includes its share of the bonds, so a formally empty shell has one too.", "Energies are from the Fermi level, and states are counted down to −12 eV, or −17 for Sb 5s and Sb 5p. A shell may have gaps between its marks, so its centre is a mean and needn't be a level. Weight in a distant band can pull a mark far out, and the centre too.", "Densities of states are of both spins, and are converged to about 5%, except beside narrow peaks and in dips. Those at the Fermi level are averaged over about 0.1 eV, so beside a steep edge they take in its tail.", "The rest of the states lies in shells that aren't named, such as most elements' outer s, or in no orbital, as between the atoms. Most metals' empty p shells aren't projected on, so their neighbours' counts and shares take in part of that weight.", "These states are calculated without spin–orbit coupling, which would split Pt 5d and Sb 5p."], "structure": {"cell": {"a": 4.129, "b": 7.39, "c": 11.862}, "sites": [["Pd", "4g", 0, 0.2879, 0], ["Pd", "4i", 0, 0, 0.1528], ["Pd", "8l", 0, 0.232, 0.3408], ["Pt", "2b", 0, 0.5, 0.5], ["Sb", "4j", 0.5, 0, 0.317]], "relaxed_in": "r²SCAN", "starting_structure": "a calculated one from the Alexandria database"}, "values": {"filled_shells": {"Pd 4d": {"electrons_per_atom": 9.4, "centre_eV": -2.89, "lower_mark_eV": -5.0, "upper_mark_eV": -1.0}, "Pt 5d": {"electrons_per_atom": 9.1, "centre_eV": -2.54, "lower_mark_eV": -4.8, "upper_mark_eV": -0.5}, "Sb 5s": {"electrons_per_atom": 1.5, "centre_eV": -10.47, "lower_mark_eV": -11.5, "upper_mark_eV": -3.4}, "Sb 5p": {"electrons_per_atom": 3.1, "centre_eV": -4.76, "lower_mark_eV": -6.3, "upper_mark_eV": -1.3}}, "states_at_the_fermi_level_per_eV_per_atom": 0.53, "mean_states_per_eV_per_atom_in_ranges_from_the_fermi_level": {"−1.5 to 0 eV": 1.08, "−0.3 to 0 eV": 0.61, "0 to 0.3 eV": 0.45, "0 to 1.5 eV": 0.4}, "shares_at_the_fermi_level_percent": {"Pd 4d": 52, "Pt 5d": 19, "Sb 5p": 13, "Sb 5s": 4, "the rest": 13}, "states_at_the_fermi_level_per_eV_per_atom_of_its_element": {"Pd 4d": 0.37, "Pt 5d": 1.1, "Sb 5s": 0.12, "Sb 5p": 0.36}}, "ground_state": {"method": "r²SCAN", "program": "our DFT code", "energy_above_hull_meV_per_atom": 21, "magnetic_order": "none"}, "notes_on_the_results": {"notes": ["Within 1.5 eV of the Fermi level the density of states, per eV and atom and averaged over about 0.1 eV, is highest (1.66) at −0.85 eV. Within 1.5 eV of the Fermi level it is lowest (0.37) at +0.45 eV."]}, "run_times": {"this_property": ["Our DFT code, r²SCAN single point with density of states (11 atoms, 10×10×10 k-mesh, 18×18×18 k-mesh for the density of states): 96 s on 16 vCPUs (AMD EPYC)."]}}